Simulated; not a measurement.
{"formula": "KNO3", "space_group": "Pnma", "property": "orbital make-up of the electronic states", "method": {"name": "r²SCAN, with Löwdin's projections of the states", "program": "our DFT code", "known_error": "In our tests on 61 crystals, our DFT code and VASP agreed within 0.05 eV on a centre and 1 point on a share nine times in ten, but another choice of orbitals often changes a share by 10 to 60% of itself, and typically moves a centre by 0.1 eV, or by 0.3 for an early metal's d and 0.7 for a metal's p."}, "notes": ["Our DFT code projects the states on free atoms' orbitals, made orthogonal by Löwdin's method, and our own script averages over energy, so counts and shares are approximate.", "A shell's centre is the mean energy of the middle 80% of its filled states, over all its element's atoms, and its marks are the means around their 10% and 90% points. Its count includes its share of the bonds, so a formally empty shell has one too.", "What a shell has below the lowest energy that is counted, as in the 2s bands of N, O and F, is left out, so its count can be short.", "Energies are from the valence-band top, and states are counted down to −12 eV, or −17 for K 3p. A shell may have gaps between its marks, so its centre is a mean and needn't be a level. Weight in a distant band can pull a mark far out, and the centre too.", "The shares of the highest filled and the lowest empty state are means over any states that are degenerate with them. Those within 0.3 eV can differ, since a flatter band nearby can outweigh that state.", "The rest of the states lies in shells that aren't named, such as most elements' outer s, or in no orbital, as between the atoms. Most metals' empty p shells aren't projected on, so their neighbours' counts and shares take in part of that weight.", "The remaining notes are on the crystal's structure and ground state.", "The gap in r²SCAN is typically 20 to 30% too narrow, by our tests."], "structure": {"cell": {"a": 7.464, "b": 5.573, "c": 6.733}, "sites": [["K", "4c", 0.0149, 0.25, 0.1887], ["N", "4c", 0.153, 0.25, 0.6308], ["O", "4c", 0.0548, 0.25, 0.7807], ["O", "8d", 0.2011, 0.0554, 0.5531]], "relaxed_in": "r²SCAN", "starting_structure": "a calculated one from the Materials Project"}, "values": {"filled_shells": {"K 3p": {"electrons_per_atom": 6.0, "centre_eV": -11.41, "lower_mark_eV": -11.6, "upper_mark_eV": -11.1}, "N 2p": {"electrons_per_atom": 1.8, "centre_eV": -7.61, "lower_mark_eV": -8.0, "upper_mark_eV": -7.2}, "O 2p": {"electrons_per_atom": 4.5, "centre_eV": -2.97, "lower_mark_eV": -8.0, "upper_mark_eV": -0.4}}, "shares_within_0.3_eV_of_the_valence_band_top_percent": {"O 2p": 99, "the rest": 1}, "shares_within_0.3_eV_of_the_conduction_band_bottom_percent": {"O 2p": 56, "N 2p": 39, "the rest": 5}, "shares_of_the_highest_filled_state_percent": {"O 2p": 100}, "shares_of_the_lowest_empty_state_percent": {"O 2p": 57, "N 2p": 38, "the rest": 5}}, "ground_state": {"method": "r²SCAN", "program": "our DFT code", "energy_above_hull_meV_per_atom": 0, "magnetic_order": "none"}, "notes_on_the_results": {"notes": ["The highest energy at which K 3p holds most of the states is −11.24 eV, and the next band begins 1.25 eV above that."]}, "run_times": {"this_property": ["Our DFT code, r²SCAN single point with density of states (20 atoms, 80 k-points, 720-point k-mesh for the density of states): 22 s on 16 vCPUs (AMD EPYC)."]}}